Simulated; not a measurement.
{"formula": "Cs2AgCrS4", "space_group": "Fddd", "property": "orbital make-up of the electronic states", "method": {"name": "r²SCAN+rVV10, with Löwdin's projections of the states", "program": "our DFT code", "known_error": "In our tests on 61 crystals, our DFT code and VASP agreed within 0.05 eV on a centre and 1 point on a share nine times in ten, but another choice of orbitals often changes a share by 10 to 60% of itself, and typically moves a centre by 0.1 eV, or by 0.3 for an early metal's d and 0.7 for a metal's p."}, "notes": ["Our DFT code projects the states on free atoms' orbitals, made orthogonal by Löwdin's method, and our own script averages over energy, so counts and shares are approximate.", "A shell's centre is the mean energy of the middle 80% of its filled states, over all its element's atoms, and its marks are the means around their 10% and 90% points. Its count includes its share of the bonds, so a formally empty shell has one too.", "Energies are from the Fermi level, and states are counted down to −12 eV, or −17 for Cs 5p, Cr 3d and S 3p. A shell may have gaps between its marks, so its centre is a mean and needn't be a level. Weight in a distant band can pull a mark far out, and the centre too.", "Densities of states are of both spins, and are converged to about 5%, except beside narrow peaks and in dips. Those at the Fermi level are averaged over about 0.1 eV, so beside a steep edge they take in its tail.", "The empty d shell of Cs isn't projected on, though those of Ca, Sr and Ba are. So the other atoms' figures take in part of that weight, and can read up to about a fifth higher than they would beside one of those three.", "The rest of the states lies in shells that aren't named, such as most elements' outer s, or in no orbital, as between the atoms. Most metals' empty p shells aren't projected on, so their neighbours' counts and shares take in part of that weight.", "These states are calculated without spin–orbit coupling, which would split Cs 5p.", "The remaining notes are on the crystal's structure and ground state.", "Without a U, r²SCAN+rVV10 can turn an insulating sulfide or selenide with moments into a metal, as r²SCAN did GaV₄S₈ in our tests, though most such metals had no gap in HSE06 either.", "r²SCAN+rVV10 can give a metal moments that are too large, or that the real one lacks, and can choose the wrong order."], "values": {"filled_shells": {"Cs 5p": {"electrons_per_atom": 6.0, "centre_eV": -8.5, "lower_mark_eV": -8.7, "upper_mark_eV": -8.2}, "Ag 4d": {"electrons_per_atom": 9.7, "centre_eV": -4.22, "lower_mark_eV": -5.0, "upper_mark_eV": -1.9}, "Cr 3d": {"electrons_per_atom": 4.9, "centre_eV": -3.09, "lower_mark_eV": null, "upper_mark_eV": -0.9}, "S 3p": {"electrons_per_atom": 4.7, "centre_eV": -2.74, "lower_mark_eV": -4.7, "upper_mark_eV": -0.8}}, "states_at_the_fermi_level_per_eV_per_atom": 0.54, "mean_states_per_eV_per_atom_in_ranges_from_the_fermi_level": {"−1.5 to 0 eV": 0.58, "−0.3 to 0 eV": 0.27, "0 to 0.3 eV": 0.41, "0 to 1.5 eV": 0.26}, "shares_at_the_fermi_level_percent": {"S 3p": 48, "Cr 3d": 44, "Ag 4d": 2, "the rest": 6}, "states_at_the_fermi_level_per_eV_per_atom_of_its_element": {"Ag 4d": 0.11, "Cr 3d": 1.89, "S 3p": 0.52}}, "structure": {"origin_choice": 2, "cell": {"a": 5.848, "b": 13.588, "c": 23.651}, "sites": [["Cs", "16g", 0.125, 0.125, 0.301], ["Ag", "8a", 0.125, 0.125, 0.125], ["Cr", "8b", 0.125, 0.125, 0.625], ["S", "32h", 0.0794, 0.2814, 0.822]], "relaxed_in": "r²SCAN+rVV10", "starting_structure": "a calculated one from the Alexandria database"}, "ground_state": {"method": "r²SCAN+rVV10", "program": "our DFT code", "energy_above_hull_meV_per_atom": 70, "magnetic_order": "ferromagnetic"}, "notes_on_the_results": {"notes": ["Part of Cr 3d lies far down, among the s bands, which pull its lower mark down to −6.3 eV, so that isn't given as a value.", "Within 1.5 eV of the Fermi level the density of states, per eV and atom and averaged over about 0.1 eV, is highest (1.46) at the upper end of that range. Unaveraged, it is under 0.002, as in a gap or a very light band, from about +0.32 to +0.97 eV."]}, "run_times": {"this_property": ["Our DFT code, r²SCAN+rVV10 single point with density of states (16 atoms, 7×7×7 k-mesh, 13×13×13 k-mesh for the density of states, spin-polarised): 9.6 min on 16 vCPUs (Intel Xeon)."]}}